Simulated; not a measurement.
{"formula": "MgGeN2", "space_group": "Pna2_1", "property": "barrier to an ion's migration", "of": {"ion": "Mg", "charge": 2, "mechanism": "vacancy", "path": "the easiest that leads in all three directions"}, "method": {"name": "r²SCAN in a supercell, on paths from nudged elastic bands in the learned potential PET-MAD", "program": "The DFT code, with UPET 0.3.1 and ASE 3.30 for the paths", "known_error": "For doubly charged ions in crystals without moments we have compared only four barriers with measurements, which plain r²SCAN missed by 0.1 to 0.3 eV, three of them too low."}, "notes": ["The barrier is the least energy, above the lowest form of one isolated vacancy, at which the hops that were found join into one network in three directions. The energy to make the vacancy, its binding to other defects, and zero-point motion are left out.", "The supercell has 64 atoms and repeats every 10.0 Å, with the crystal's lattice held. The vacancy is made by removing Mg²⁺, against a uniform background charge, so no polaron goes with it.", "The potential's own values and the size corrections come from structures that the learned potential PET-MAD relaxed and DFT didn't. The potential was trained on r²SCAN, and has no notion of charge.", "Each energy has its own size correction, for the strain between the defect and its periodic copies, which the potential finds in a cell of 256 atoms. By a sum over point charges, the charge's interaction with its copies makes the barrier too high by about 0.8 eV divided by the static permittivity, which wasn't calculated.", "Fixed settings of the search for hops, unless a run says otherwise: BFGS relaxes the defect's forms to 0.015 eV/Å or for 150 steps, whichever comes first. A band starts with 5 to 9 images between its ends, and has springs of 1 eV/Å² and the improved tangent. FIRE moves it to 0.3 eV/Å or for 25 steps, and then, with its top image climbing and looser limits for the others, to 0.04 eV/Å or for 80 steps. A band that passes a resting place is split there. A top image that hasn't settled is then moved on its own, by BFGS. A hop is given up if its ends relax to other places, if over 0.12 eV/Å is left on its top image, or if an atom jumps over 2.2 Å between images. In a larger cell BFGS relaxes each form and saddle to 0.01 eV/Å or for 110 steps, with a saddle kept from moving along its band. Any band still running 120 minutes into the search is stopped, and so is any relaxation at 180 minutes.", "Fixed settings of DFT's correction of a hop: it takes up to 10 quasi-Newton steps, which start from the potential's force constants and move no atom over 0.2 Å. They end once the next is predicted to change the energy by under 0.02 eV, or 0.06 after the last that is allowed, and that change is added. A saddle whose first forces reach 0.15 eV/Å (rms) is also tested by a step off it, if any step is left.", "The remaining notes are on the crystal's structure and ground state.", "The gap in r²SCAN is typically 20 to 30% too narrow, by our tests."], "caution": "Some of these results are doubtful; see the notes after them.", "values": {"barrier_in_all_three_directions_eV": 1.37, "hops_calculated_in_DFT": [{"between": "two Mg sites", "length_Å": 3.2, "saddle_above_the_lowest_form_eV": 1.37}], "neighbours_of_the_moving_ion": {"at_the_limiting_saddle": "2 N at 1.92 to 2.02 Å, 1 more N at 2.44 Å and 3 Ge at 2.66 to 2.99 Å", "nearest_other_atom_there": "N at 2.91 Å", "nearest_N_there_had_they_not_moved": "1.60 to 1.83 Å", "nearest_N_when_it_is_on_its_lattice_site": "4 at 2.07 to 2.11 Å"}, "size_correction_in_the_barrier_eV": -0.06, "by_the_learned_potential_alone": {"barrier_in_all_three_directions_eV": 1.31, "energies_along_the_limiting_hop_without_size_correction_eV": [0.0, 0.6, 1.37, 1.07, 0.6, 0.28, 0.0], "limiting_hop_bows_by_Å": 0.3}}, "structure": {"cell": {"a": 5.497, "b": 6.606, "c": 5.171}, "sites": [["Mg", "4a", 0.0849, 0.1234, 0], ["Ge", "4a", 0.0736, 0.6258, 0.0078], ["N", "4a", 0.0598, 0.6066, 0.3673], ["N", "4a", 0.1006, 0.1439, 0.406]], "relaxed_in": "r²SCAN", "starting_structure": "a calculated one from the Materials Project"}, "ground_state": {"method": "r²SCAN", "program": "dft", "energy_above_hull_meV_per_atom": 0, "magnetic_order": "none"}, "notes_on_the_results": {"notes": ["The path also needs 1 other kind of hop, with a lower saddle, which this calculation left to the potential.", "On the potential's vacancy and saddle, r²SCAN found forces of 0.10 eV/Å (rms). Relaxing them in r²SCAN moved atoms by up to 0.04 Å. That took 1 step for the vacancy and 1 step for the saddle.", "The easiest path, which crosses the crystal along a, takes 0.85 eV, by a calculation that rests partly on structures which only the potential relaxed.", "In the supercell the potential has 0.87 eV for the saddle that limits its own easiest path, and on the same structures, with no atom moved, a second potential, PET-OMat, has 0.89 eV.", "The search follows a limited number of forms and hops, and can miss a lower path. Of 4 candidate hops, 2 were followed to a saddle.", "The remaining notes are on the crystal's structure and ground state.", "An estimate puts this formula's other structure higher. It rests on a stored DFT result in the DFT code's r²SCAN+rVV10, shifted by a fit to the scale of the DFT code's r²SCAN. Only the shift depends on a structure that a learned potential relaxed."]}, "run_times": {"this_property": ["The learned potential PET-MAD, relaxations and nudged elastic bands for a vacancy's hops (63 atoms, at least 2 paths, minima and saddles relaxed again with 255 atoms): 2.7 min on 16 vCPUs (AMD EPYC).", "The learned potential PET-MAD, finite-difference Hessian to precondition DFT's steps, 2 runs (63 atoms): 40 to 42 s each on 4 vCPUs (AMD EPYC).", "r²SCAN single point, 4 runs (63 atoms, 1 k-point, charged cell): 10 to 11 s each on 4 vCPUs (AMD EPYC), summing to 42 s.", "Together these used 52 vCPU-minutes."]}}